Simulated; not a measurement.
{"formula": "Nb3S5", "space_group": "P1", "property": "surface energy and work function", "of": {"face": "(1 0 0)", "terminations": ["S, with NbS at 0.14 Å, S at 0.70 Å, S at 0.85 Å, Nb at 0.95 Å and Nb at 1.29 Å beneath it as cut", "Nb, with S at 0.11 Å, S at 0.25 Å, NbS at 0.78 Å, S at 0.94 Å and NbS at 1.46 Å beneath it as cut"]}, "method": {"name": "r²SCAN on a slab", "program": "dft", "known_error": "In our r²SCAN tests, work functions were 0.2 eV too low on average and up to 0.7 (37 faces of 16 crystals), and five elements' mean surface energies within 21% of measurement; compounds' are untested."}, "notes": ["The surface stress is rough: in our test on one face of a metal, it went from 0.8 to 1.9 N/m with the mesh and the thickness.", "The cut breaks 12.2 Nb–S (2.38 to 2.53 Å) and 9.8 Nb–Nb (3.28 to 3.40 Å) bonds per nm², for the two new faces together.", "The slab's two sides differ, so its energy and stress are their means, and any pair of numbers is in the order of the terminations.", "The slab is bare and stoichiometric. A learned potential (PET-OMat) chose its cut and starting positions, from which r²SCAN relaxed it, with its middle held. A reconstruction may have been missed, and no other thickness was tried."], "caution": "Some of these results are doubtful; see the notes after them.", "structure": {"cell": {"a": 7.903, "b": 8.895, "c": 9.233, "alpha": 93.97, "beta": 94.82, "gamma": 113.5}, "sites": [["Nb", "1a", 0, 0, 0], ["Nb", "1a", 0.0322, 0.8972, 0.5028], ["Nb", "1a", 0.1424, 0.3089, 0.6033], ["Nb", "1a", 0.234, 0.7053, 0.7025], ["Nb", "1a", 0.3404, 0.1043, 0.8012], ["Nb", "1a", 0.4364, 0.5033, 0.895], ["Nb", "1a", 0.5451, 0.9084, 0.002], ["Nb", "1a", 0.5922, 0.3946, 0.5972], ["Nb", "1a", 0.6395, 0.3035, 0.1061], ["Nb", "1a", 0.7407, 0.7069, 0.2005], ["Nb", "1a", 0.84, 0.1035, 0.2998], ["Nb", "1a", 0.9358, 0.5041, 0.4033], ["S", "1a", 0.0061, 0.0543, 0.733], ["S", "1a", 0.0451, 0.9532, 0.2487], ["S", "1a", 0.1079, 0.4531, 0.8308], ["S", "1a", 0.1325, 0.3571, 0.3421], ["S", "1a", 0.2093, 0.8547, 0.9333], ["S", "1a", 0.2298, 0.7527, 0.443], ["S", "1a", 0.3051, 0.2537, 0.0304], ["S", "1a", 0.3254, 0.1427, 0.5353], ["S", "1a", 0.4135, 0.657, 0.1258], ["S", "1a", 0.431, 0.567, 0.6347], ["S", "1a", 0.5103, 0.0508, 0.2306], ["S", "1a", 0.5321, 0.9546, 0.7403], ["S", "1a", 0.6034, 0.453, 0.3316], ["S", "1a", 0.6414, 0.3543, 0.8482], ["S", "1a", 0.7054, 0.8526, 0.4263], ["S", "1a", 0.7324, 0.7477, 0.9322], ["S", "1a", 0.806, 0.2518, 0.5299], ["S", "1a", 0.8384, 0.1701, 0.0402], ["S", "1a", 0.8998, 0.6494, 0.6337], ["S", "1a", 0.934, 0.5557, 0.1444]], "relaxed_in": "r²SCAN", "starting_structure": "a calculated one from the Materials Project", "slab": {"atoms": 64, "thickness_A": 14.4, "surface_cell": {"a": 8.89, "b": 9.23, "gamma": 94.0}}}, "values": {"mean_surface_energy_J_per_m2": 0.94, "work_function_eV": [4.98, 4.63], "mean_tensile_surface_stress_averaged_over_directions_N_per_m": 0.8, "outer_atoms_move_out_from_slab_middle_A": [{"S": 0.03}, {"Nb": -0.35}]}, "ground_state": {"method": "r²SCAN", "program": "dft", "energy_above_hull_meV_per_atom": 0, "magnetic_order": "none"}, "notes_on_the_results": {"notes": ["Relaxing forms new Nb–S bonds of 2.43 Å in place of severed ones.", "It moves S atoms by up to 2.0 Å, so the values are of a face that has rearranged, and may no longer end as it was cut.", "Another cut of this face gives 0.92 J/m², as the mean of its two sides.", "The remaining notes are on the crystal's structure and ground state.", "The ground state's bands, in r²SCAN, touch or overlap only slightly, and that functional can close a real gap."]}, "run_times": {"this_property": ["The learned potential PET-OMat, first guess at the structure, which DFT may not use (32 atoms): 10 s on 4 vCPUs (Intel Xeon).", "The learned potential PET-OMat, screening and relaxations of candidate slabs, 4 runs: from 55 s (at most 112 atoms, 1 face) to 3.6 min (at most 112 atoms, 12 faces) on 16 vCPUs, summing to 8.7 min.", "r²SCAN relaxation in a fixed cell, 6 runs (64 atoms, cell with vacuum): from 88 s (20 k-points, 5 steps) to 4.2 min (20 k-points, 13 steps) on 16 vCPUs, summing to 17 min.", "r²SCAN single point, 8 runs: from 88 s (64 atoms, 35 k-points, cell with vacuum) to 3.0 min (32 atoms, 420 k-points) on 16 vCPUs (AMD EPYC), summing to 18 min.", "r²SCAN single point (32 atoms, 385 k-points): 7 s on one H100 GPU.", "Together these used 12 vCPU-hours and 7 s of an H100.", "These runs were for 6 cuts of its faces together."]}}